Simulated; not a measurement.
{"formula": "Cs3GaO3", "space_group": "C2/m", "property": "relaxed structure and formation energy", "method": {"name": "r²SCAN", "program": "dft", "known_error": "On oxides and halides in our tests, it missed measured formation enthalpies by 0.07 eV per atom and volumes by 1% on average. Its competing phases and elements may have used any of our builds. Put on one zero, their energies agreed within 0.13 meV per atom in nine of ten, but about one magnetic run in fifty ended in another state."}, "notes": ["A learned potential took the relaxation's first steps, and DFT finished it. No distortion of lower symmetry was looked for, except any that an order of spins or orbitals brings, so the crystal may be unstable against one.", "The hull is built from a list of measured and predicted phases of these elements, in the same method. Most of those were relaxed by a learned potential and then loosely by DFT, which in a few left the potential's cell as it was.", "A label such as Cs1 counts that element's sites, in the structure's order.", "The formation energy is relative to bcc Cs, α-Ga and O₂ molecules.", "The relaxed crystal is itself among the listed phases, one from the Materials Project.", "The gap in r²SCAN is typically 20 to 30% too narrow, by our tests."], "structure": {"cell": {"a": 7.685, "b": 12.134, "c": 7.286, "beta": 105.73}, "sites": [["Cs", "4g", 0, 0.2035, 0], ["Cs", "4h", 0, 0.2591, 0.5], ["Cs", "4i", 0.3722, 0, 0.1629], ["Ga", "4i", 0.1553, 0, 0.6519], ["O", "4i", 0.1017, 0, 0.3767], ["O", "8j", 0.2294, 0.3748, 0.2315]], "relaxed_in": "r²SCAN", "before_relaxation": {"source": "a calculated one from the Materials Project", "space_group": "C2/m", "cell": {"a": 7.734, "b": 12.135, "c": 7.247, "beta": 105.7}, "sites": [["Cs", "4g", 0, 0.2014, 0], ["Cs", "4h", 0, 0.2594, 0.5], ["Cs", "4i", 0.3712, 0, 0.162], ["Ga", "4i", 0.1579, 0, 0.6496], ["O", "4i", 0.0971, 0, 0.3716], ["O", "8j", 0.2256, 0.3745, 0.2341]]}}, "values": {"formation_energy_eV_per_atom": -1.701, "energy_above_hull_meV_per_atom": 0, "cohesive_energy_eV_per_atom": 3.62, "band_gap_eV": 3.45, "gap_is_direct": true, "least_direct_gap_eV": 3.45, "density_g_per_cm3": 5.25, "volume_Å3_per_atom": 23.35, "magnetic_order": "none", "dimensions_of_bonding": 3, "is_polar": false, "nearest_neighbours_Å": {"Ga–O": 1.85, "Cs–O": 2.92}, "neighbours": {"Cs1": "6 O (2 at 2.94, 2 at 3.16 and 2 at 3.62 Å)", "Cs2": "6 O (2 at 2.93, 2 at 3.28 and 2 at 3.42 Å, the nearest two 113° apart)", "Cs3": "5 O (1 at 2.92, 2 at 3.06 and 2 at 3.16 Å)", "Ga": "4 O (2 at 1.85 and 2 at 1.93 Å) [GaO₄ tetrahedron, angles 88 to 115°]", "O1": "2 Ga at 1.93 Å (92° apart) and 5 Cs (1 at 2.92, 2 at 3.42 and 2 at 3.62 Å)", "O2": "1 Ga at 1.85 Å and 6 Cs at 2.93 to 3.28 Å"}, "shortest_distances_of_other_pairs_Å": {"Ga–Ga": 2.78, "Cs–Ga": 3.44, "Cs–Cs": 3.47}, "lowest_mixture_of_other_formulas": [{"formula": "CsGaO2", "space_group": "Cmce", "share_of_atoms": 0.571, "formation_energy_eV_per_atom": -1.995, "structure_is_by_analogy": true}, {"formula": "Cs2O", "space_group": "R-3m", "share_of_atoms": 0.429, "formation_energy_eV_per_atom": -1.115, "structure_is_from": "the Materials Project"}], "energy_above_that_mixture_meV_per_atom": -83}, "notes_on_the_results": {"notes": ["Through its 4 O, Ga shares an edge with 1 Ga. That count leaves out Cs.", "Another structure of this formula, one from the Materials Project in space group P2_1/c, is level with the crystal, and has nearly the same volume.", "No moments survive from a start with parallel spins.", "The band gap is direct, at Γ."]}, "run_times": {"relaxation_and_ground_state": ["The learned potential PET-MAD, first guess at the structure, which DFT may not use (14 atoms): 13 s on 4 vCPUs (AMD EPYC).", "r²SCAN single point (14 atoms, 30 k-points, spin-polarised): 27 s on 4 vCPUs (Intel Xeon).", "r²SCAN single point (14 atoms, 128 k-points): 7 s on 16 vCPUs (AMD EPYC).", "r²SCAN relaxation (14 atoms, 30 k-points, 5 steps): 11 s on 16 vCPUs (Intel Xeon).", "r²SCAN single point with band energies (14 atoms, 30 k-points, bands at 76 k-points): 10 s on 16 vCPUs (AMD EPYC).", "r²SCAN single point with band energies (14 atoms, 30 k-points, bands at 5 k-points): 13 s on 4 vCPUs (Intel Xeon).", "Together these used 11 vCPU-minutes."]}}